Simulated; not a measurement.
{"formula": "BiCoS2", "space_group": "R-3m", "property": "electric field gradients and quadrupole couplings", "method": {"name": "r²SCAN", "program": "dft", "known_error": "In our tests on 74 crystals, 83 quadrupole couplings of various elements lay typically 10% from the measured ones, and within 25% four times in five, though small ones can be far off."}, "notes": ["The gradients are for atoms at rest. Vzz is the tensor's principal value of largest size. A coupling is the size of eQVzz/h, for the isotope's tabulated quadrupole moment Q (Stone, IAEA, INDC(NDS)-0833, 2021, and for Bi arXiv:2503.19488). The gradients are calculated with harder PAW data than usual, which can change the gradients at elements other than Bi by about a tenth.", "Spin–orbit coupling is left out, which can move the gradients at and beside Bi. In our tests it moved some heavy elements' by next to nothing, and Bi's in Bi₂Se₃ by over half."], "caution": "Some of these results are doubtful; see the notes after them.", "structure": {"cell": {"a": 3.402, "c": 23.742}, "sites": [["Bi", "3a", 0, 0, 0], ["Co", "3b", 0, 0, 0.5], ["S", "6c", 0, 0, 0.1191]], "relaxed_in": "r²SCAN", "starting_structure": "a calculated one from the Alexandria database"}, "values": {"sites": {"Bi": {"Vzz_1e21_V_per_m2": 60.8, "asymmetry": 0.0, "Vzz_axis": "along c (towards a neighbouring S)", "isotope": "209Bi", "quadrupole_coupling_size_MHz": 621, "highest_NQR_line_MHz": 103}, "Co": {"Vzz_1e21_V_per_m2": 2.57, "asymmetry": 0.0, "isotope": "59Co", "quadrupole_coupling_size_MHz": 26.1, "highest_NQR_line_MHz": 5.6}, "S": {"Vzz_1e21_V_per_m2": 2.9, "asymmetry": 0.0, "isotope": "33S", "quadrupole_coupling_size_MHz": 4.87, "highest_NQR_line_MHz": 2.43}}}, "ground_state": {"method": "r²SCAN", "program": "dft", "energy_above_hull_meV_per_atom": 39, "magnetic_order": "none"}, "notes_on_the_results": {"notes": ["By Löwdin's projections, Bi's p orbital along the axis of Vzz holds 0.74 electrons, and the two across it 1.02 each on average. These counts move charge from anions to cations, so they compare only between sites with like neighbours, and to about 0.03 electron. In our tests such counts followed large changes of a gradient, but not always those of about 10%.", "At Co and S, a coarser mesh of k-points may change the gradient by up to a quarter, or by 0.04 × 10²¹ V/m² where it is small."]}, "run_times": {"this_property": ["r²SCAN single point with electric field gradients, 2 runs (4 atoms, 800 eV cutoff): 17 s (5,776 k-points) and 50 s (16,000 k-points) on 16 vCPUs (AMD EPYC).", "r²SCAN single point (4 atoms, 3,200 k-points): 19 s on 4 vCPUs (AMD EPYC).", "Together these used 19 vCPU-minutes."]}}